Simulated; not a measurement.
{"material": "amorphous SiO₂/largely crystalline HfO₂ with an oxide layer of 75% La and 25% Ac", "family": "dipole layers between amorphous silica and largely crystalline hafnia", "design": {"dopant": "Ac", "codopant": "La", "share": 75}, "added_cations_1e14_per_cm2": {"Ac": 1.81, "La": 5.44}, "method": "Learned potentials made this structure. NEP89 quenched the two films, and PET-MAD relaxed them, and then, with every mass set to 25 u, melted the middle of the stack at 5000 K, held it at 3200 K for 4.5 ps, cooled it to 1400 K in 9 ps and then to 100 K, and relaxed it. r²SCAN at 500 eV (PAW, Γ point, dipole correction) then relaxed it for up to 12 steps, towards 0.12 eV/Å. Atoms tagged 0 stayed where the potentials put them, and those tagged 2 moved as one body. The undoped stacks' and crystalline oxides' values were calculated beforehand in the DFT code, with the same PAW files. A threshold shift is the vacuum step of a blank, which is the same stack with a layer of HfO₂, less this stack's.", "check_against_measurements": "This method missed its check: for six elements, differences between mean shifts were 0.32 V off, where 0.25 was allowed and predicting no change gives 0.44. That supports a large change's direction, and not its size. The other quantities are unchecked. No measured shift was compared for Ac.", "limits": "There is no silicon channel, gate metal or fixed charge, and the layer was put at the interface by hand. The potentials have no explicit long-range electrostatics. PET-MAD's energies favour large dipoles more than r²SCAN's do, so it probably exaggerates differences between layers. The slab's free faces can set its gap. The melt's height is fixed by an assumed volume for each oxide, which the added thickness mostly repeats.", "note": "This is one small glass. Its step scatters from glass to glass by 0.6 to 1.2 V, depending on the layer, so only the mean of many is a prediction. A state's shares are as the DFT code divides it among the atoms, and another division would give other shares.", "zero_of_the_shifts": "The blank only adds HfO₂ to HfO₂, which should shift nothing, yet its vacuum step lies 0.26 ± 0.05 V from that of the stack with no layer, for an unknown cause. So the zero of these shifts is unsure by about that much, and those from the blank were mostly more negative than the measured ones.", "threshold_shift_of_all_cells_V": {"mean": -0.598, "standard_error": 0.068, "cells": 128, "mean_from_the_stack_with_no_layer": -0.333}, "r2SCAN": {"vacuum_step_hafnia_less_silica_eV": -0.618, "slab_gap_eV": 4.003, "highest_filled_state_shares": {"Si": 0.0, "O": 0.94, "Hf": 0.03, "La": 0.02, "Ac": 0.01}, "lowest_empty_state_shares": {"Si": 0.03, "O": 0.52, "Hf": 0.05, "La": 0.2, "Ac": 0.21}, "threshold_shift_V": -1.248, "largest_force_left_eV_per_angstrom": 0.458, "dopants": {"Ac": {"effective_coordination_number": 5.27, "oxygen_bond_angstrom": 2.481, "share_of_its_oxygens_on_Si": 0.42, "share_of_its_oxygens_on_Hf": 0.58}, "La": {"effective_coordination_number": 5.62, "oxygen_bond_angstrom": 2.453, "share_of_its_oxygens_on_Si": 0.61, "share_of_its_oxygens_on_Hf": 0.42}}, "Si_O_Si_bridges": 41, "oxygens_on_one_Si": 14, "O_O_bonds": 0}, "structure_from_the_learned_potentials": {"cell_angstrom": [10.5, 10.5, 30.0], "elements": "Si O O O O Si O Si O O O O O O O O Si O O O O Si Si O Si Si Si Si O O O O O O O O O Si O O O Si Si O O O Si O Si Si Si Si O O Si O O O O O O O Si Si O O Si Si O Si O O O O O O O Hf O O O O O O Hf Hf Hf Hf Hf Hf Hf O O Hf Hf Hf Hf Hf Hf Hf Hf Hf Hf O O O O O Hf O O O Hf O O Hf O O O O O O O O O O O O O Hf O O Hf O O O O O Hf O O O O O O O La Ac O O Ac O La O O La La O O O La La O O", "tags": "00000110011001011111111110001000100000011011111001110100100101001111111022111212111212111222212111111221221221112122111222122212221122221112211211111111111111111111", "positions_angstrom": [[9.438, 1.567, 7.5], [3.667, 6.087, 7.66], [10.252, 8.343, 5.88], [7.912, 2.169, 7.653], [0.241, 3.894, 8.781], [1.048, 7.326, 11.37], [3.978, 8.025, 13.923], [0.986, 3.529, 7.408], [6.335, 0.138, 7.415], [1.032, 2.155, 11.065], [4.529, 5.444, 16.515], [3.45, 8.221, 9.183], [4.907, 9.695, 5.523], [10.041, 0.114, 11.168], [9.073, 8.654, 8.379], [9.909, 2.839, 13.224], [8.66, 0.688, 11.747], [8.246, 5.591, 14.97], [10.082, 4.45, 11.156], [5.464, 7.466, 11.906], [1.306, 6.149, 10.235], [6.418, 6.637, 10.804], [7.144, 6.809, 14.872], [0.88, 6.511, 12.799], [0.02, 5.181, 9.762], [6.342, 1.71, 7.77], [2.511, 9.424, 8.593], [1.383, 8.343, 6.083], [6.352, 2.933, 14.918], [2.467, 2.821, 7.53], [5.47, 8.047, 7.463], [5.261, 2.635, 6.954], [8.245, 2.185, 11.091], [9.355, 0.16, 6.719], [1.267, 4.969, 6.734], [10.402, 2.577, 6.644], [9.43, 6.233, 9.12], [3.481, 10.419, 5.935], [10.253, 1.352, 8.894], [1.772, 10.357, 9.706], [5.429, 6.435, 9.533], [2.72, 5.62, 6.413], [0.381, 3.313, 12.032], [7.256, 0.051, 11.022], [5.997, 1.881, 9.36], [6.933, 5.288, 11.437], [2.012, 5.409, 13.34], [7.583, 8.795, 6.134], [6.082, 9.27, 6.599], [6.557, 1.732, 15.929], [4.711, 6.762, 13.188], [9.055, 7.701, 9.682], [2.229, 6.995, 5.649], [6.1, 0.213, 15.362], [9.071, 9.065, 6.79], [2.196, 9.582, 5.364], [5.883, 2.05, 12.107], [1.453, 8.596, 7.689], [3.56, 4.339, 5.746], [7.598, 7.689, 10.375], [3.37, 10.364, 7.575], [10.176, 8.024, 10.848], [4.518, 7.212, 8.472], [3.714, 2.834, 6.433], [8.492, 0.48, 13.318], [1.782, 5.6, 14.913], [2.913, 9.134, 13.168], [6.66, 1.644, 10.795], [1.693, 3.962, 12.744], [0.586, 0.871, 10.174], [2.164, 8.414, 11.854], [3.457, 1.497, 5.504], [0.188, 9.777, 22.609], [3.693, 2.003, 22.817], [5.458, 5.686, 20.296], [0.409, 1.002, 19.401], [8.946, 8.553, 20.934], [7.191, 0.531, 24.198], [5.329, 3.305, 20.971], [7.187, 9.777, 22.611], [6.525, 7.418, 16.246], [9.984, 9.741, 15.781], [1.847, 3.395, 20.78], [5.439, 6.938, 24.629], [7.194, 4.63, 20.469], [3.691, 0.529, 24.197], [8.927, 1.916, 19.517], [7.23, 9.782, 20.44], [1.846, 7.419, 19.215], [1.94, 8.368, 23.094], [8.94, 3.121, 23.113], [8.938, 4.495, 24.583], [1.941, 1.681, 24.633], [9.007, 7.212, 19.231], [5.44, 8.368, 23.093], [0.051, 9.913, 20.55], [1.768, 2.39, 18.504], [5.231, 2.159, 19.191], [2.678, 5.477, 16.785], [3.584, 4.748, 20.479], [3.9, 9.812, 20.431], [7.189, 5.787, 24.208], [3.689, 5.788, 24.208], [3.644, 3.394, 18.897], [8.939, 6.936, 24.629], [5.438, 9.742, 24.56], [5.544, 1.704, 17.241], [1.938, 4.495, 24.582], [5.441, 3.12, 23.114], [0.12, 8.598, 19.022], [3.614, 8.656, 18.776], [5.575, 0.562, 20.364], [0.189, 5.787, 24.207], [5.452, 8.63, 20.954], [3.688, 4.528, 22.628], [0.19, 0.531, 24.197], [8.882, 0.583, 21.015], [7.838, 0.358, 18.772], [3.208, 5.942, 18.766], [0.189, 4.529, 22.627], [5.439, 4.496, 24.582], [7.19, 4.529, 22.627], [1.967, 8.931, 20.843], [0.19, 2.006, 22.818], [8.942, 9.74, 24.562], [1.938, 6.937, 24.627], [1.88, 6.04, 20.821], [3.69, 7.251, 22.812], [0.189, 7.25, 22.81], [8.94, 8.366, 23.094], [8.922, 5.856, 20.769], [8.96, 3.334, 21.025], [1.942, 3.12, 23.113], [8.941, 1.68, 24.635], [7.189, 7.25, 22.811], [7.192, 2.005, 22.819], [10.268, 3.374, 18.841], [7.166, 3.024, 19.145], [0.191, 4.711, 20.52], [5.443, 1.68, 24.636], [1.941, 9.742, 24.562], [0.235, 5.984, 18.873], [7.713, 5.582, 18.597], [3.685, 9.776, 22.609], [5.896, 6.073, 14.034], [9.311, 7.178, 17.05], [0.273, 7.745, 15.24], [7.858, 9.459, 16.735], [1.938, 7.448, 17.005], [7.303, 8.33, 18.935], [3.345, 10.144, 16.71], [8.211, 1.638, 16.243], [5.474, 6.736, 18.197], [3.528, 5.724, 12.838], [3.903, 10.295, 12.765], [10.311, 1.218, 15.012], [9.281, 4.854, 17.043], [1.545, 3.875, 17.129], [1.7, 1.192, 16.835], [3.375, 0.842, 19.04], [6.135, 9.907, 13.152], [7.394, 3.79, 13.112], [7.686, 8.152, 14.14], [1.894, 9.492, 14.39]]}, "structure_after_r2SCAN": {"cell_angstrom": [10.5, 10.5, 30.0], "elements": "Si O O O O Si O Si O O O O O O O O Si O O O O Si Si O Si Si Si Si O O O O O O O O O Si O O O Si Si O O O Si O Si Si Si Si O O Si O O O O O O O Si Si O O Si Si O Si O O O O O O O Hf O O O O O O Hf Hf Hf Hf Hf Hf Hf O O Hf Hf Hf Hf Hf Hf Hf Hf Hf Hf O O O O O Hf O O O Hf O O Hf O O O O O O O O O O O O O Hf O O Hf O O O O O Hf O O O O O O O La Ac O O Ac O La O O La La O O O La La O O", "tags": "00000110011001011111111110001000100000011011111001110100100101001111111022111212111212111222212111111221221221112122111222122212221122221112211211111111111111111111", "positions_angstrom": [[9.438, 1.567, 7.5], [3.667, 6.087, 7.66], [10.252, 8.343, 5.88], [7.912, 2.169, 7.653], [0.241, 3.894, 8.781], [0.972, 7.258, 11.377], [3.926, 7.898, 13.871], [0.986, 3.529, 7.408], [6.335, 0.138, 7.415], [0.876, 1.996, 11.143], [4.061, 4.945, 16.456], [3.45, 8.221, 9.183], [4.907, 9.695, 5.523], [9.862, -0.034, 11.022], [9.073, 8.654, 8.379], [9.736, 2.788, 13.243], [8.513, 0.552, 11.655], [8.08, 5.524, 14.652], [9.968, 4.351, 11.122], [5.357, 7.349, 11.825], [1.259, 6.086, 10.252], [6.394, 6.581, 10.765], [6.823, 6.588, 14.742], [0.709, 6.413, 12.764], [-0.033, 5.142, 9.782], [6.342, 1.71, 7.77], [2.511, 9.424, 8.593], [1.383, 8.343, 6.083], [6.83, 2.976, 15.343], [2.467, 2.821, 7.53], [5.47, 8.047, 7.463], [5.261, 2.635, 6.954], [8.136, 2.082, 11.052], [9.355, 0.16, 6.719], [1.267, 4.969, 6.734], [10.402, 2.577, 6.644], [9.43, 6.233, 9.12], [3.481, 10.419, 5.935], [10.253, 1.352, 8.894], [1.739, 10.316, 9.713], [5.442, 6.383, 9.47], [2.72, 5.62, 6.413], [0.221, 3.203, 12.038], [7.062, -0.018, 10.963], [5.927, 1.88, 9.337], [6.942, 5.229, 11.364], [1.843, 5.29, 13.256], [7.583, 8.795, 6.134], [6.082, 9.27, 6.599], [6.525, 1.617, 16.164], [4.547, 6.631, 13.058], [9.021, 7.684, 9.676], [2.229, 6.995, 5.649], [6.305, 0.258, 15.247], [9.071, 9.065, 6.79], [2.196, 9.582, 5.364], [5.766, 2.015, 12.091], [1.453, 8.596, 7.689], [3.56, 4.339, 5.746], [7.56, 7.664, 10.361], [3.37, 10.364, 7.575], [10.127, 7.985, 10.847], [4.518, 7.212, 8.472], [3.714, 2.834, 6.433], [8.366, 0.334, 13.214], [1.574, 5.355, 14.818], [2.735, 8.962, 13.271], [6.543, 1.593, 10.78], [1.575, 3.852, 12.634], [0.497, 0.767, 10.176], [2.096, 8.328, 11.865], [3.457, 1.497, 5.504], [-0.431, 9.265, 22.456], [3.074, 1.491, 22.664], [4.877, 5.192, 20.176], [-0.189, 0.525, 19.197], [8.359, 8.069, 20.803], [6.572, 0.019, 24.044], [4.682, 2.799, 20.826], [6.568, 9.265, 22.457], [6.133, 6.98, 16.15], [9.603, 9.417, 15.645], [1.26, 2.878, 20.615], [4.82, 6.426, 24.475], [6.625, 4.169, 20.342], [3.072, 0.017, 24.043], [8.298, 1.449, 19.216], [6.597, 9.302, 20.3], [1.238, 6.915, 19.094], [1.32, 7.856, 22.94], [8.321, 2.609, 22.96], [8.319, 3.983, 24.429], [1.322, 1.169, 24.48], [8.44, 6.724, 19.11], [4.821, 7.856, 22.94], [-0.558, 9.458, 20.393], [1.169, 1.963, 18.395], [4.651, 1.697, 19.076], [2.2, 4.932, 16.722], [3.0, 4.27, 20.339], [3.292, 9.337, 20.29], [6.57, 5.275, 24.054], [3.07, 5.276, 24.054], [3.054, 2.956, 18.7], [8.32, 6.425, 24.475], [4.819, 9.23, 24.407], [5.162, 1.494, 17.086], [1.318, 3.983, 24.429], [4.822, 2.608, 22.961], [-0.492, 8.161, 18.869], [3.06, 8.228, 18.6], [4.935, 0.09, 20.28], [-0.43, 5.275, 24.053], [4.822, 8.132, 20.799], [3.069, 4.016, 22.475], [-0.429, 0.019, 24.043], [8.264, 0.093, 20.742], [6.982, -0.073, 18.647], [2.671, 5.5, 18.673], [-0.43, 4.017, 22.474], [4.82, 3.984, 24.428], [6.571, 4.018, 22.474], [1.363, 8.435, 20.693], [-0.429, 1.494, 22.664], [8.323, 9.228, 24.408], [1.319, 6.425, 24.473], [1.305, 5.532, 20.706], [3.071, 6.739, 22.658], [-0.43, 6.739, 22.656], [8.321, 7.854, 22.94], [8.326, 5.368, 20.664], [8.368, 2.813, 20.848], [1.322, 2.608, 22.96], [8.322, 1.168, 24.482], [6.57, 6.738, 22.657], [6.573, 1.493, 22.666], [9.708, 2.946, 18.699], [6.555, 2.602, 19.044], [-0.421, 4.205, 20.377], [4.824, 1.168, 24.482], [1.322, 9.23, 24.408], [-0.348, 5.532, 18.804], [7.118, 5.131, 18.479], [3.066, 9.264, 22.455], [5.651, 5.778, 13.869], [8.78, 6.739, 16.953], [-0.156, 7.312, 15.225], [7.499, 9.027, 16.697], [1.352, 6.865, 16.963], [6.739, 7.86, 18.818], [2.88, 9.75, 16.623], [8.072, 1.468, 16.89], [4.927, 6.322, 18.092], [3.305, 5.687, 12.677], [3.617, 10.257, 13.057], [9.976, 0.964, 15.079], [8.506, 4.33, 16.838], [0.945, 3.373, 16.901], [1.225, 0.773, 16.707], [2.818, 0.411, 18.907], [5.939, 9.859, 13.148], [7.292, 3.728, 13.06], [7.2, 8.033, 14.102], [1.66, 9.051, 14.475]]}, "run_times": ["melt and quench of 2 cells with the learned potential PET-MAD, 64 runs (164 atoms): 1,995 to 6,386 s each on 4 vCPUs (AMD EPYC, Intel Xeon).", "r²SCAN relaxation, 128 runs (164 atoms): 280 to 3,078 s each on 16 vCPUs (AMD EPYC, Intel Xeon).", "HSE06 single point, 4 runs (164 atoms): 790 to 1,304 s each on 16 vCPUs (AMD EPYC, Intel Xeon)."]}